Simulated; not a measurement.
{"formula": "In2MoO6", "space_group": "P4_2/mnm", "property": "point defect", "of": {"defect": "N on O's site", "site": ["O", "8j", 0.3118, 0.3118, 0.3505]}, "method": {"name": "HSE06 supercell at one k-point, with the atoms held where r²SCAN left them after a search in PBEsol, and corrected for its size", "program": "VASP 6.6.1, with our DFT code for the band gap and the permittivities, and pydefect 0.10.1 for the correction"}, "notes": ["VASP then ran HSE06 on six of the defect's structures and on the perfect cell, with the atoms held. Those are the states that were stable in r²SCAN or might become so, and the hybrid hasn't tested any other charge. The valence-band top is the perfect cell's highest level, moved by r²SCAN's step from its k-point to the true top, and the gap of 2.3 eV is HSE06's by our DFT code.", "Only the nearest neighbours are listed, so longer bonds may be left out.", "The remaining notes are on the crystal's structure and ground state.", "The gap in r²SCAN is typically 20 to 30% too narrow, by our tests."], "caution": "Some of these results are doubtful; see the notes after them.", "structure": {"cell": {"a": 4.815, "c": 9.549}, "sites": [["In", "4e", 0, 0, 0.3354], ["Mo", "2a", 0, 0, 0], ["O", "4f", 0.2827, 0.2827, 0], ["O", "8j", 0.3118, 0.3118, 0.3505]], "relaxed_in": "r²SCAN", "starting_structure": "a calculated one from the Alexandria database"}, "values": {"host_band_gap_eV": 2.32, "stable_charges": null, "transition_levels": [{"charges": "+3/-1", "above_valence_band_eV": null, "below_conduction_band_eV": null}]}, "ground_state": {"method": "r²SCAN", "program": "our DFT code", "energy_above_hull_meV_per_atom": 79, "magnetic_order": "none"}, "notes_on_the_results": {"notes": ["Charges from +3 to −1 were calculated, in a supercell of 72 atoms whose images lie 9.6 Å apart. There, at one mean-value k-point, away from Γ, VASP relaxed 18 defect structures with PBEsol, and then, with r²SCAN, the best at each charge that the defect held. A relaxation stops, often at its first step in the second functional, once it is predicted to gain under 4 meV more in the first or 8 meV in the second, and that gain is counted. One that runs out of steps may have up to 50 meV left. The size correction (after Kumagai and Oba) uses a static permittivity of 38 to 40 by axis. Of two sites it is on the one that is lowest at a charge of −1, by 0.24 eV in PBEsol. Its other charges were started only there, and on another site its levels may differ.", "As the Fermi level rises through the gap, the defect's charge seems to go from +3 to −1. (+3/−1) isn't settled: at a charge of +1, a further electron may well be held like the one before it, but this method can't show by how much. The charge of −1 may not be stable at all, since the state at a charge of +1 may lie lower.", "Counting from the valence-band top, the study from r²SCAN's energies, in the same gap, has (+3/−1) unsettled at 1.56 eV.", "At a charge of −1, it has 1 Mo at 1.76 Å and 2 In at 2.13 to 2.25 Å, where O had 1 Mo at 1.92 Å and 2 In at 2.13 to 2.19 Å. At a charge of +3, it has 2 O at 1.41 to 1.45 Å and 1 Mo at 2.10 Å, where O had 1 Mo at 1.92 Å and 2 In at 2.13 to 2.19 Å (of which 2 In are now 2.68 to 3.12 Å away), and lies 1.3 Å off the site, and one O atom has moved 0.8 Å towards the defect's site.", "At a charge of −1, HSE06 leaves a force of 1.0 eV/Å, net of any in the perfect cell, on an atom, so that state might gain up to some tenths of an eV by relaxing.", "These further numbers aren't settled. By HSE06's own states, at +3, +2, +1, 0 and −1, (+3/−1) lies 0.64 eV below the conduction-band bottom, and (+2/+1) lies 0.35 eV inside the conduction band."], "on_the_method": {"known_error": "Only two deep acceptors' levels were checked, which were 0.06 and 0.13 eV deeper than measured."}}, "run_times": {"this_property": ["Our DFT code, r²SCAN single point (18 atoms, 75 k-points): 8 s on 4 vCPUs (Intel Xeon 6975P-C).", "Our DFT code, HSE06 single point (18 atoms, 64 k-points): 39 s on 16 vCPUs (AMD EPYC).", "Our DFT code, r²SCAN single point with band energies (18 atoms, 108 k-points, bands at 4 k-points): 12 s on 4 vCPUs (AMD EPYC).", "Our DFT code, r²SCAN DFPT Γ-point phonons, permittivity and Born charges with their ground state (18 atoms, 100 k-points, further k-points of its own for the field's response): 76 s on 16 vCPUs (AMD EPYC).", "pydefect, finite-size charge corrections, 30 runs: 2 to 7 s each on 4 vCPUs, summing to 85 s.", "Its runs, timed or not, include those on the perfect crystal, and the semilocal search for the defect's structures."]}}